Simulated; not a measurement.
{"formula": "AgZrVO5", "space_group": "C2/c", "property": "spin–orbit splittings at the band edges", "method": {"name": "r²SCAN with spin–orbit coupling", "program": "dft", "known_error": "In our tests on 11 semiconductors with no atom heavier than tellurium, r²SCAN's split-off energies were typically 5% under the measured ones (in Carrier and Wei, arXiv:cond-mat/0403409), while its gaps are usually too narrow, and its spin splittings have had only one test against measurement (Sakano et al., arXiv:1205.3005)."}, "notes": ["The bands, and so the gap, were made self-consistent with spin–orbit coupling, with no atom moved.", "The crystal has an inversion, which with time reversal keeps every level twofold, so no band's spins are split.", "Coordinates of k are in the reciprocal axes of the conventional cell.", "The remaining notes are on the crystal's structure and ground state.", "r²SCAN puts Cu's and Ag's filled d levels too high, so such a compound's gap is typically 0.8 to 1.5 eV too narrow, and can close."], "values": {"r²SCAN_gap_without_the_coupling_eV": 2.27, "r²SCAN_gap_with_the_coupling_eV": 2.23, "valence_top_at": "near k = (0.47, 0.5, −0.5)", "conduction_bottom_at": "zone-boundary point k = (0, 1, 0)", "valence_spin_splitting_meV": 0, "valence_spin_splitting_coefficient_α_eV_Å": 0, "conduction_spin_splitting_meV": 0, "conduction_spin_splitting_coefficient_α_eV_Å": 0}, "structure": {"cell": {"a": 7.407, "b": 8.914, "c": 7.714, "beta": 114.99}, "sites": [["Ag", "4e", 0, 0.3217, 0.25], ["Zr", "4a", 0, 0, 0], ["V", "4e", 0, 0.6652, 0.25], ["O", "4e", 0, 0.0725, 0.25], ["O", "8f", 0.0757, 0.2216, 0.6152], ["O", "8f", 0.1931, 0.4466, 0.8966]], "relaxed_in": "r²SCAN", "starting_structure": "a calculated one from the Alexandria database"}, "ground_state": {"method": "r²SCAN", "program": "dft", "energy_above_hull_meV_per_atom": 37, "magnetic_order": "none"}, "notes_on_the_results": {"notes": ["Without the coupling, the valence edge at the zone-boundary point k = (0.5, 0.5, −0.5) has three levels within 342 meV. With it, the second pair of levels there lies 193 meV lower than the first, and the third 404 meV lower. The closest fit to one threefold level has a split-off energy of 206 meV. That doesn't count as a value, since levels so far apart may be unrelated, and fit by chance.", "Without the coupling, the conduction edge isn't a threefold level that lies clear of the other bands, so it gets no split-off energy."]}, "run_times": {"this_property": ["r²SCAN+SOC single point with band energies (16 atoms, 45 k-points, with a search for the band edges over many further k-points): 16 s on 16 vCPUs (AMD EPYC)."]}}